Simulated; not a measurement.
{"formula": "Sc5RuGa4", "space_group": "P4/mmm", "property": "Mössbauer parameters", "of": {"nucleus": "99Ru"}, "method": {"name": "r²SCAN", "program": "dft", "known_error": "In our tests its isomer shifts missed 11 measured ones by 0.06 mm/s on average, of a range of 1.9."}, "notes": ["The parameters are for atoms at rest. Velocities are for the γ ray of 89.4 keV. The coupling is eQVzz, for the excited level's tabulated quadrupole moment Q of +231 mb (Stone, IAEA, INDC(NDS)-0833, 2021).", "The isomer shift is against Ru metal, from the density at the nucleus by a straight line that is fitted to the measured shifts of 11 sites. Four of those are complex ions, which we calculated in salts of our own choice. We haven't compared this nucleus's calculated couplings with measured ones."], "values": {"sites": {"Ru": {"isomer_shift_mm_per_s": -0.09, "quadrupole_coupling_mm_per_s": 0.28, "Vzz_1e21_V_per_m2": 3.64, "asymmetry": 0, "Vzz_axis": "along c"}}}, "structure": {"cell": {"a": 3.294, "c": 16.748}, "sites": [["Sc", "1a", 0, 0, 0], ["Sc", "2g", 0, 0, 0.2065], ["Sc", "2g", 0, 0, 0.4102], ["Ru", "1d", 0.5, 0.5, 0.5], ["Ga", "2h", 0.5, 0.5, 0.1036], ["Ga", "2h", 0.5, 0.5, 0.31]], "relaxed_in": "r²SCAN", "starting_structure": "a calculated one from the Alexandria database"}, "ground_state": {"method": "r²SCAN", "program": "dft", "energy_above_hull_meV_per_atom": 20, "magnetic_order": "none"}, "notes_on_the_results": {"notes": ["By Löwdin's projections, Ru's d orbitals hold 7.49 electrons, and dxy + dx²−y² − (dxz + dyz)/2 − dz² is +0.04, with z along the axis of Vzz. These counts move charge from anions to cations, so they compare only between sites with like neighbours, and to about 0.03 electron. A positive imbalance makes Vzz more positive, but uneven p orbitals, which aren't counted, often outweigh it."]}, "run_times": {"this_property": ["r²SCAN single point with electric field gradients (10 atoms, 2,166 k-points): 18 s on 16 vCPUs (AMD EPYC).", "r²SCAN single point with electric field gradients (10 atoms, 1,024 k-points): 32 s on 4 vCPUs (AMD EPYC).", "r²SCAN single point (10 atoms, 484 k-points): 24 s on 4 vCPUs (AMD EPYC).", "Together these used 8.5 vCPU-minutes."]}}